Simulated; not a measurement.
{"formula": "CaBiO2Cl", "space_group": "P2_1/m", "property": "electronic permittivity and Born charges", "method": {"name": "HSE06 perturbation theory, with the ions held, on the structure from r²SCAN", "program": "dft", "known_error": "In our tests of HSE06 on 19 crystals without moments, the electronic permittivity was typically 2% from the measured one, and at worst 35% too low."}, "notes": ["The indices and the reflectance, at normal incidence, hold well below the gap and above the vibrations, and the polarisability is by Clausius and Mossotti's relation. A single permittivity is a mean over directions, and the single index and the reflectance follow from the mean electronic permittivity. The principal indices are listed lowest first, and the birefringence is their spread.", "Tensors have x along a and y in the plane of a and b, and a Born tensor is that of the atom at its site's listed position, with a row for each direction of the field. An element's sites are numbered in the structure's order.", "The structure's stability wasn't tested in HSE06.", "The values leave out spin–orbit coupling.", "The remaining notes are on the crystal's structure and ground state.", "With spin–orbit coupling a gap in r²SCAN is usually too narrow, so it needn't be nearer the real one than the gap without."], "structure": {"cell": {"a": 6.432, "b": 4.106, "c": 7.758, "beta": 104.89}, "sites": [["Ca", "2e", 0.1727, 0.25, 0.4219], ["Bi", "2e", 0.1769, 0.25, 0.9076], ["O", "2e", 0.9725, 0.25, 0.098], ["O", "2e", 0.9906, 0.25, 0.6454], ["Cl", "2e", 0.5593, 0.25, 0.3187]], "relaxed_in": "r²SCAN", "starting_structure": "a calculated one from the Materials Project"}, "values": {"electronic_permittivity": 3.65, "refractive_index": 1.91, "principal_refractive_indices": [1.822, 1.944, 1.961], "birefringence": 0.138, "reflectance_below_the_gap": 0.098, "electronic_polarisability_Å3_per_formula_unit": 11.1, "electronic_permittivity_tensor": [[3.39, 0, -0.17], [0, 3.84, 0], [-0.17, 0, 3.71]], "born_charges_e": [{"site": "Ca", "mean": 2.46, "tensor": [[2.24, 0, -0.13], [0, 2.43, 0], [-0.02, 0, 2.71]]}, {"site": "Bi", "mean": 3.6, "tensor": [[2.71, 0, -0.48], [0, 4.58, 0], [-0.54, 0, 3.53]]}, {"site": "O1", "mean": -2.43, "tensor": [[-1.89, 0, 0.57], [0, -3.71, 0], [0.9, 0, -1.68]]}, {"site": "O2", "mean": -2.22, "tensor": [[-1.5, 0, -0.1], [0, -2.07, 0], [-0.39, 0, -3.09]]}, {"site": "Cl", "mean": -1.42, "tensor": [[-1.56, 0, 0.14], [0, -1.22, 0], [0.06, 0, -1.47]]}]}, "ground_state": {"method": "r²SCAN", "program": "dft", "energy_above_hull_meV_per_atom": 0, "magnetic_order": "none"}, "notes_on_the_results": {"notes": ["The remaining notes are on the crystal's structure and ground state.", "Without spin–orbit coupling, a wide gap in r²SCAN of an oxide of Bi is typically within about 10% of the measured edge of absorption."]}, "run_times": {"this_property": ["HSE06 single point (10 atoms, 18 k-points): 10 s on 16 vCPUs (AMD EPYC).", "HSE06 DFPT permittivity and Born charges with their ground state (10 atoms, 18 k-points, further k-points of its own for the field's response): 36 s on 16 vCPUs (AMD EPYC).", "Together these used 12 vCPU-minutes."]}}